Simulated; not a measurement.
{"formula": "Na3Ca2TaO6", "space_group": "C2/m", "property": "relaxed structure and formation energy", "method": {"name": "r²SCAN", "program": "dft", "known_error": "On oxides and halides in our tests, it missed measured formation enthalpies by 0.07 eV per atom and volumes by 1% on average. Its competing phases and elements may have used any of our builds. Put on one zero, their energies agreed within 0.13 meV per atom in nine of ten, but about one magnetic run in fifty ended in another state."}, "notes": ["A learned potential took the relaxation's first steps, and DFT finished it. No distortion of lower symmetry was looked for, except any that an order of spins or orbitals brings, so the crystal may be unstable against one.", "The values with spin–orbit coupling rest on a further run, with no atom moved. All the others leave it out.", "The hull is built from a list of measured and predicted phases of these elements, in the same method. Most of those were relaxed by a learned potential and then loosely by DFT, which in a few left the potential's cell as it was.", "In our tests the cohesive energies of 22 transition metals missed by 0.4 eV per atom on average, and a compound carries its elements' errors in proportion.", "A label such as Na1 counts that element's sites, in the structure's order.", "The formation energy is relative to bcc Na, fcc Ca, bcc Ta and O₂ molecules.", "In a wide-gap oxide of Ti, V, Nb, Ta, Mo or W, the gap in r²SCAN is typically 0 to 15% below the measured edge of absorption, by our tests."], "values": {"formation_energy_eV_per_atom": -2.764, "energy_above_hull_meV_per_atom": 8, "cohesive_energy_eV_per_atom": 5.46, "band_gap_eV": 4.84, "gap_is_direct": false, "least_direct_gap_eV": 4.93, "density_g_per_cm3": 4.61, "volume_Å3_per_atom": 12.8, "magnetic_order": "none", "formation_energy_with_spin_orbit_eV_per_atom": -2.762, "band_gap_with_spin_orbit_eV": 4.82, "least_direct_gap_with_spin_orbit_eV": 4.91, "dimensions_of_bonding": 3, "is_polar": false, "nearest_neighbours_Å": {"Ta–O": 2.01, "Ca–O": 2.32, "Na–O": 2.37}, "neighbours": {"Na1": "6 O (4 at 2.38 and 2 at 2.68 Å) [NaO₆ octahedron, uneven bonds, angles 75 to 105°]", "Na2": "6 O (2 at 2.37, 2 at 2.38 and 2 at 2.68 Å) [NaO₆ octahedron, uneven bonds, angles 75 to 100°]", "Ca": "6 O (2 at 2.32, 2 at 2.33 and 2 at 2.35 Å) [CaO₆ octahedron, angles 74 to 99°]", "Ta": "6 O (2 at 2.01 and 4 at 2.02 Å) [TaO₆ octahedron]", "O1": "1 Ta at 2.01 Å, 2 Ca at 2.32 Å and 3 Na (2 at 2.37 and 1 at 2.68 Å)", "O2": "1 Ta at 2.02 Å, 2 Ca at 2.33 and 2.35 Å and 3 Na (2 at 2.38 and 1 at 2.68 Å)"}, "shortest_distances_of_other_pairs_Å": {"Na–Na": 3.22, "Na–Ta": 3.3, "Ca–Ca": 3.3, "Ca–Ta": 3.3, "Na–Ca": 3.3}, "lowest_mixture_of_other_formulas": [{"formula": "Na3TaO4", "space_group": "C2/m", "share_of_atoms": 0.667, "formation_energy_eV_per_atom": -2.521, "structure_is_by_analogy": true}, {"formula": "CaO", "space_group": "Fm-3m", "share_of_atoms": 0.333, "formation_energy_eV_per_atom": -3.219, "structure_is_from": "the Materials Project"}], "energy_above_that_mixture_meV_per_atom": -10}, "measured": ["Measured on Na3Ca2TaO6 (Fddd): volume 12.81 Å³/atom (298 K, diffraction)."], "structure": {"cell": {"a": 5.724, "b": 9.915, "c": 5.749, "beta": 109.67}, "sites": [["Na", "2a", 0, 0, 0], ["Na", "4g", 0, 0.3374, 0], ["Ca", "4h", 0, 0.1668, 0.5], ["Ta", "2d", 0, 0.5, 0.5], ["O", "4i", 0.2773, 0, 0.7057], ["O", "8j", 0.2161, 0.3541, 0.712]], "relaxed_in": "r²SCAN", "before_relaxation": {"source": "a calculated one from the Alexandria database", "space_group": "C2/m", "cell": {"a": 5.781, "b": 10.016, "c": 5.836, "beta": 109.57}, "sites": [["Na", "2a", 0, 0, 0], ["Na", "4g", 0, 0.3383, 0], ["Ca", "4h", 0, 0.1669, 0.5], ["Ta", "2d", 0, 0.5, 0.5], ["O", "4i", 0.2766, 0, 0.7042], ["O", "8j", 0.2155, 0.3541, 0.7106]]}}, "notes_on_the_results": {"notes": ["Through its 6 O, each Na shares edges with 6 Na, 4 Ca and 2 Ta, and corners with 4 Ca and 2 Ta. Through its 6 O, Ca shares edges with 6 Na, 3 Ca and 3 Ta, and corners with 6 Na. Through its 6 O, Ta shares edges with 6 Na and 6 Ca, and corners with 6 Na.", "The crystal lies 8 meV per atom above another structure of this formula, a measured one (COD 2011430) in space group Fddd. That structure has a formation energy of −2.771 eV per atom and 12.7 Å³ per atom, and is listed with 24 atoms in its primitive cell. On its own mesh of k-points, that structure's gap is 4.8 eV in r²SCAN.", "No moments survive from a start with parallel spins.", "The band gap is indirect, from the zone-boundary point k = (0.5, 0.5, −0.5) to the zone-boundary point k = (0, 1, 0). The least direct gap lies at the zone-boundary point k = (0, 1, 0). Here k is in the reciprocal axes of the conventional cell."]}, "run_times": {"relaxation_and_ground_state": ["The learned potential PET-MAD, first guess at the structure, which DFT may not use (12 atoms): 17 s on 4 vCPUs (AMD EPYC).", "r²SCAN single point, 3 runs (12 atoms): from 18 s (36 k-points) to 33 s (294 k-points) on 4 vCPUs (Intel Xeon), summing to 78 s.", "r²SCAN relaxation (12 atoms, 4×4×4 k-mesh, 5 steps): 19 s on 4 vCPUs (Intel Xeon).", "r²SCAN single point with band energies (12 atoms, 4×4×4 k-mesh, bands at 138 k-points): 12 s on 16 vCPUs (Intel Xeon).", "r²SCAN single point with band energies, 2 runs (12 atoms, 4×4×4 k-mesh): 18 s (bands at 27 k-points) and 40 s (bands at 64 k-points) on 4 vCPUs (Intel Xeon).", "r²SCAN+SOC single point with band energies (12 atoms, 36 k-points, bands at 10 k-points): 13 s on 16 vCPUs (Intel Xeon).", "Together these used 18 vCPU-minutes."]}}